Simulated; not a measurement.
{"formula": "TaMo2Se4S2", "space_group": "R3m", "property": "magnetic moments under pressure", "method": {"name": "r²SCAN+rVV10, from cells of slightly less and more volume with the shape and atoms relaxed, at 0 K", "program": "dft", "known_error": "In our tests of r²SCAN on three strongly magnetic metals, the net moment's fall with pressure was within 12% of the measured one in two of them, but three times too small in YFe₂, and in 29 crystals whose d ln m/d ln V was 1 or more, another meta-GGA found no magnetic order in half, and typically differed by a factor of two in the rest."}, "notes": ["Its molecules, chains or layers are only weakly bound to one another, so the modulus, and any slope per GPa, is rough.", "The values leave out spin–orbit coupling."], "caution": "The crystal's structure or ground state is in some doubt; see the notes after the results.", "structure": {"cell": {"a": 3.314, "c": 57.361}, "sites": [["Ta", "3a", 0, 0, 0], ["Mo", "3a", 0, 0, 0.2238], ["Mo", "3a", 0, 0, 0.444], ["Se", "3a", 0, 0, 0.0818], ["Se", "3a", 0, 0, 0.1394], ["Se", "3a", 0, 0, 0.5283], ["Se", "3a", 0, 0, 0.5859], ["S", "3a", 0, 0, 0.3062], ["S", "3a", 0, 0, 0.3605]], "relaxed_in": "r²SCAN+rVV10", "starting_structure": "a calculated one from the Alexandria database"}, "values": {"log_moment_slope_with_log_volume": 1.25, "hydrostatic_bulk_modulus_GPa": 39.9}, "ground_state": {"method": "r²SCAN+rVV10", "program": "dft", "energy_above_hull_meV_per_atom": 0, "magnetic_order": "ferromagnetic", "kind_of_order_is_decided_in_this_method": false}, "notes_on_the_results": {"notes": ["With 2% less and more volume (steps of 0.02 in ln V), and the shape and atoms relaxed, in the same magnetic order, the pressure changes by +0.89 and −0.70 GPa, which is a bulk modulus of 39.9 GPa. Each 1% of volume changes a by 0.12% and c by 0.75%.", "The integral of the spin density's size, which is 0.07 μB per atom, changes by −1.98% when squeezed and by +3.03% when stretched, so d ln m/d ln V is 1.25. The net moment changes by −0.011 and +0.017 μB per formula unit.", "The remaining notes are on the crystal's structure and ground state.", "The crystal's relaxation moved far from the starting structure.", "The crystal's relaxation began in space group P3m1 with 9 atoms in the primitive cell, and didn't keep that symmetry.", "The magnetic order is undecided, since the lowest states are too close to rank with confidence. DFT often gives a metal weak moments that the real one lacks, so this one's may not be real."]}, "run_times": {"this_property": ["r²SCAN+rVV10 relaxation in a fixed cell, 7 runs (9 atoms, 512 k-points, spin-polarised): from 53 s (1 step) to 2.2 min (5 steps) on 16 vCPUs (AMD EPYC), summing to 11 min."]}}